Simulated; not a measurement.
{"formula": "SrIn7Sn4", "space_group": "P-1", "property": "Bader charges", "method": {"name": "r²SCAN, with Bader's analysis of the density", "program": "our DFT code", "known_error": "In our tests on over 100 crystals, our DFT code's and VASP's mean charges of an element differed by 0.01 e in the median, and by about 0.3 e at most, in perchlorates, where our DFT code's match a calculation with all the electrons."}, "notes": ["Sites are numbered by element in the order of the structure's list, and are given only where an element's atoms differ by 0.05 e or more.", "A Bader charge is not an oxidation state: in a salt it's usually smaller, and in an alloy it also counts how the atoms share the space.", "Our own script averages the atoms' charges, and gives any maximum of the density on a bond between two like atoms of a non-metal or metalloid to those atoms.", "Electrons between the atoms, as in an electride, count as an atom's unless the density has a maximum there.", "The values leave out spin–orbit coupling.", "The remaining notes are on the crystal's structure and ground state.", "r²SCAN puts grey tin, the reference for Sn, about 0.1 eV per atom too far below white tin, the metal (against the real difference in Mehl et al., arXiv:2010.07168). So a metal's formation energy can be about 0.1 eV too high for each Sn atom, as our fit to measured intermetallics also finds, with a wide scatter. That changes its energy above the hull only where elemental Sn is a competing phase."], "caution": "The crystal's structure or ground state is in some doubt; see the notes after the results.", "values": {"mean_charges_e": {"Sr": 1.37, "In": 0.0, "Sn": -0.34}, "charges_of_unlike_sites_e": {"In1": -0.02, "In2": -0.04, "In3": 0.04, "In4": 0.0}, "mean_basin_volumes_Å3": {"Sr": 21.4, "In": 27.7, "Sn": 31.4}}, "structure": {"cell": {"a": 7.004, "b": 7.427, "c": 7.09, "alpha": 78.43, "beta": 73.27, "gamma": 77.33}, "sites": [["Sr", "1a", 0, 0, 0], ["In", "1c", 0, 0.5, 0], ["In", "2i", 0.1401, 0.154, 0.4608], ["In", "2i", 0.2561, 0.5778, 0.2547], ["In", "2i", 0.346, 0.2957, 0.6974], ["Sn", "2i", 0.2744, 0.7324, 0.6312], ["Sn", "2i", 0.4674, 0.1793, 0.0915]], "relaxed_in": "r²SCAN", "starting_structure": "a calculated one from the Alexandria database"}, "ground_state": {"method": "r²SCAN", "program": "our DFT code", "energy_above_hull_meV_per_atom": 64, "magnetic_order": "none"}, "notes_on_the_results": {"notes": ["The remaining notes are on the crystal's structure and ground state.", "The crystal's relaxation moved far from the starting structure."]}, "run_times": {"this_property": ["Our DFT code, r²SCAN single point with Bader charges (12 atoms, 288 k-points): 39 s on 16 vCPUs (AMD EPYC)."]}}